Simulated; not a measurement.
{"formula": "RbCr(SeO4)2", "space_group": "P-3", "property": "altermagnetism and spin splitting", "method": {"name": "r²SCAN", "program": "dft", "known_error": "Its classing of a given order agreed with a second analysis for all 137 antiferromagnets in our tests, so it is as sure as the calculated order and structure."}, "notes": ["These values belong to the calculated collinear order, which may well not be the real one, and another order would have others.", "The remaining notes are on the crystal's structure and ground state.", "r²SCAN can choose the wrong magnetic order, or give one to a crystal that really has none."], "caution": "The crystal's structure or ground state is in some doubt; see the notes after the results.", "values": {"is_altermagnet": false, "largest_spin_moment_within_a_sphere_μB": 2.41}, "structure": {"cell": {"a": 4.957, "c": 8.599}, "sites": [["Rb", "1a", 0, 0, 0], ["Cr", "1b", 0, 0, 0.5], ["Se", "2d", "1/3", "2/3", 0.3017], ["O", "2d", "1/3", "2/3", 0.1136], ["O", "6g", 0.0336, 0.3341, 0.3627]], "relaxed_in": "r²SCAN", "starting_structure": "a calculated one, made by putting other elements into a structure from the Materials Project or the Crystallography Open Database and relaxing it with the learned potential PET-OMat"}, "ground_state": {"method": "r²SCAN", "program": "dft", "energy_above_hull_meV_per_atom": 0, "magnetic_order": "antiferromagnetic"}, "notes_on_the_results": {"notes": ["In the calculated order, spins are opposed in 2/3 of the Cr–Cr pairs at 4.96 Å. The real crystal's pattern can be another.", "It isn't an altermagnet, since a translation takes one spin's atoms to the other's, which makes the two spins' bands the same at every k-point. None of the orders that were searched is one.", "The remaining notes are on the crystal's structure and ground state.", "Without a U, the gap in r²SCAN of a compound with moments on an open d shell can be several times too narrow."]}}